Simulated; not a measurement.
{"formula": "Ag3VSe3S", "space_group": "R3m", "property": "band gap under pressure", "method": {"name": "r²SCAN+rVV10, from cells of slightly less and more volume with the shape and atoms relaxed, at 0 K", "program": "dft", "known_error": "In our tests of r²SCAN on nine mostly stiff crystals without moments, the gap's dE/d ln V was on average 1.0 eV from the measured one and its dE/dP 7 meV per GPa, though a soft crystal's error per GPa can be many times that."}, "notes": ["The remaining notes are on the crystal's structure and ground state.", "r²SCAN+rVV10 puts Cu's and Ag's filled d levels too high, so such a compound's gap is typically 0.6 to 1.1 eV too narrow, and can close."], "caution": "Some of these results are doubtful; see the notes after them.", "structure": {"cell": {"a": 8.378, "c": 10.852}, "sites": [["Ag", "9b", 0.1674, 0.8326, 0], ["V", "3a", 0, 0, 0.1655], ["Se", "9b", 0.1562, 0.8438, 0.2374], ["S", "3a", 0, 0, 0.9614]], "relaxed_in": "r²SCAN+rVV10", "starting_structure": "a calculated one from the Open Quantum Materials Database"}, "values": {"gap_slope_with_pressure_meV_per_GPa": 29.2, "gap_slope_with_log_volume_eV": -0.71, "least_direct_gap_slope_with_log_volume_eV": -1.57, "hydrostatic_bulk_modulus_GPa": 24.4}, "ground_state": {"method": "r²SCAN+rVV10", "program": "dft", "energy_above_hull_meV_per_atom": 92, "band_gap_eV": 0.76, "magnetic_order": "none"}, "notes_on_the_results": {"notes": ["With 2% less and more volume (steps of 0.02 in ln V), and the shape and atoms relaxed, the pressure changes by +0.50 and −0.47 GPa, which is a bulk modulus of 24.4 GPa. Each 1% of volume changes a by 0.41% and c by 0.17%.", "The r²SCAN+rVV10 gap changes by +14 meV when squeezed and by −14 meV when stretched, so dE/d ln V is −0.71 eV and dE/dP is 29.2 meV per GPa.", "The least direct gap changes by +33 meV when squeezed and by −30 meV when stretched, so its dE/d ln V is −1.57 eV and its dE/dP is 64.4 meV per GPa.", "A slope of under 1 eV in the volume is within the method's error, so even its sign is unsure."]}, "run_times": {"this_property": ["r²SCAN+rVV10 relaxation in a fixed cell, 7 runs (8 atoms, 196 k-points): from 9 s (2 steps) to 23 s (4 steps) on 16 vCPUs (AMD EPYC), summing to 98 s.", "r²SCAN+rVV10 single point with band energies, 3 runs (8 atoms, 108 k-points, bands at 27 k-points): 17 to 19 s each on 4 vCPUs (AMD EPYC), summing to 54 s.", "Together these used 30 vCPU-minutes."]}}